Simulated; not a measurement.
{"material": "amorphous Ta₀.₆Y₀.₄O₂.₁ on monolayer MoTe₂", "family": "amorphous insulators on monolayer channels", "design": {"channel": "MoTe2", "host": "Ta", "guest": "Y", "share": 0.4, "nitrogen": 0}, "what": "one periodic stack of amorphous Ta₀.₆Y₀.₄O₂.₁ and monolayer MoTe₂, with two interfaces", "formula": "Mo12Ta25Y17H8O92Te24", "method": "A stack is periodic, with one perfect trigonal prismatic sheet of 12 formula units between the two faces of a film of the insulator. The film was melted and quenched alone by the learned potential PET-MAD, with every mass set to 25 u, and four hydrogens on each face, which extra anions balance (two H₂O in an oxide). Restraints kept it within 21 Å, the anions apart, and each hydrogen on an anion near its face. That potential, with D3's dispersion, laid the sheet on the film and set the stack's height. Then r²SCAN+rVV10 relaxed its atoms for up to about eight steps at Γ, and r²SCAN at one other k-point lined up the sheet and the film's middle by the potentials at their atoms. The insulator's edges are medians over 6 cells of the glass alone, which PET-MAD quenched and r²SCAN relaxed. They are from PBE0 with 1/ε∞ of exact exchange, in one snapshot of PET-MAD's zero-point and 300 K vibrations. The sheet is cut from the 2H crystal, as r²SCAN+rVV10 relaxes that. Its edges are the free sheet's in HSE06, each moved as spin–orbit coupling moves r²SCAN's. The code is our DFT code, but for the crystal, the spin–orbit shifts and the glass's ε∞, which are VASP's.", "check_against_measurements": {"summary": "This method failed its check, against 20 barriers for holes by photoemission on MoS₂ and WS₂ of one or more layers. A change of insulator was 1.31 eV off (root mean square), where 0.5 was allowed and predicting no change gives 1.28. The values were 1.0 eV off, and the worst, one each of TiO₂ and ZnO, 2.5 eV. Three changes of channel on silica were 0.95 eV off, against 0.57. Six conduction edges by internal photoemission were from 0.4 eV too low to 1.4 eV too high. These figures are from before hydrogen was tethered to the anions in the melt. The channel's gap, which the barrier for electrons subtracts, is unchecked, as are the density, the permittivity and the bonds.", "properties": {}}, "caveats": ["The barriers rest on the dipoles of the film's faces, which the potential and the assumed amount of hydrogen set, and the standard errors leave that out. The potential feels no long-range field, and nothing keeps a film unpolarised. So a stack's barriers are for the film's middle, between faces whose own can differ by 2 eV. An insulator that is grown on a sheet may meet it quite differently, and its screening of the sheet's gap isn't included.", "A stack has a gap if r²SCAN gives it over 0.3 eV at its one k-point. The others are averaged in, and the mean is unsound if they are the majority.", "By our own rule, a cell is partly crystallised if its cations' strongest Bragg peak is over half a perfect crystal's. Glassy ones have 0.15 to 0.4 of it, and some lie between.", "The hybrid's gaps of these glasses can miss those of real films by about 2 eV either way. Silica's is 9.9 eV against a measured 8.9 (Afanas'ev and Stesmans, 2000).", "The quick quench leaves defects in some films, such as molecules of water, or silicon with under four anions."], "this_stack": {"electron_barrier_ev": 1.604, "hole_barrier_ev": 2.781, "r2scan_gap_at_one_k_point_ev": 1.525}, "mean_of_all_stacks": {"electron_barrier_ev": 1.229, "hole_barrier_ev": 3.156, "percent_with_a_gap": 100.0}, "partly_crystallised": false, "strongest_bragg_peak_of_the_cations": 0.249, "closest_pair_across_without_hydrogen": {"atoms": "Te–O", "angstrom": 3.03}, "hydrogens_on_no_anion": 0, "oxygens_with_two_or_more_hydrogens": 1, "quench_ps": 14.7, "structure_from_learned_potential": {"lattice_angstrom": [[12.271, 0.0, 0.0], [-6.135, 10.627, 0.0], [0.0, 0.0, 26.799]], "sites_fractional": [["Mo", 0.1815, 0.6907, 0.0636], ["Te", 0.8466, 0.3561, 0.9981], ["Te", 0.8476, 0.3583, 0.1326], ["Mo", 0.346, 0.0231, 0.0648], ["Te", 0.0133, 0.6904, 0.9971], ["Te", 0.017, 0.694, 0.1292], ["Mo", 0.1795, 0.1897, 0.0652], ["Te", 0.8442, 0.8553, 0.9993], ["Te", 0.8476, 0.8576, 0.1318], ["Mo", 0.3461, 0.523, 0.066], ["Te", 0.0127, 0.1892, 0.9983], ["Te", 0.0136, 0.1904, 0.1326], ["Mo", 0.5132, 0.8565, 0.0656], ["Te", 0.1802, 0.5214, 0.9979], ["Te", 0.1783, 0.5242, 0.1322], ["Mo", 0.5134, 0.3567, 0.0655], ["Te", 0.1804, 0.0245, 0.997], ["Te", 0.1797, 0.0234, 0.132], ["Mo", 0.6788, 0.6891, 0.0659], ["Te", 0.3467, 0.3569, 0.9988], ["Te", 0.3458, 0.3557, 0.1326], ["Mo", 0.8466, 0.0241, 0.0657], ["Te", 0.5125, 0.6889, 0.9988], ["Te", 0.5125, 0.6898, 0.1331], ["Mo", 0.6806, 0.1907, 0.0657], ["Te", 0.3484, 0.8575, 0.9975], ["Te", 0.3454, 0.8561, 0.1317], ["Mo", 0.8475, 0.524, 0.0645], ["Te", 0.5139, 0.1904, 0.9985], ["Te", 0.5122, 0.1888, 0.1322], ["Mo", 0.0145, 0.8591, 0.064], ["Te", 0.6794, 0.5232, 0.9983], ["Te", 0.6819, 0.5232, 0.1321], ["Mo", 0.0129, 0.3564, 0.0653], ["Te", 0.6797, 0.0232, 0.9986], ["Te", 0.6798, 0.0236, 0.1326], ["O", 0.5552, 0.1247, 0.687], ["O", 0.7029, 0.4625, 0.621], ["Y", 0.2358, 0.5302, 0.4878], ["Y", 0.6037, 0.078, 0.6062], ["O", 0.5036, 0.6434, 0.6038], ["O", 0.1127, 0.8329, 0.403], ["O", 0.8745, 0.6965, 0.5436], ["Ta", 0.2663, 0.6285, 0.3283], ["O", 0.7648, 0.7618, 0.6371], ["O", 0.0434, 0.4407, 0.5333], ["Y", 0.9975, 0.6073, 0.5489], ["O", 0.098, 0.0051, 0.6998], ["O", 0.3659, 0.7232, 0.5187], ["Ta", 0.9176, 0.1507, 0.6222], ["O", 0.2023, 0.6412, 0.2668], ["Ta", 0.4707, 0.5296, 0.5521], ["Ta", 0.6256, 0.825, 0.6231], ["Ta", 0.57, 0.4216, 0.7679], ["O", 0.9212, 0.5862, 0.2246], ["O", 0.3213, 0.8603, 0.4448], ["O", 0.2748, 0.785, 0.3514], ["O", 0.2632, 0.9826, 0.639], ["Y", 0.9388, 0.3425, 0.3868], ["Ta", 0.2314, 0.0887, 0.5003], ["Y", 0.3257, 0.9943, 0.3823], ["O", 0.3106, 0.4332, 0.6595], ["O", 0.1044, 0.204, 0.7675], ["O", 0.7428, 0.0069, 0.6302], ["Y", 0.1683, 0.7636, 0.6522], ["O", 0.2712, 0.203, 0.6614], ["O", 0.0954, 0.2645, 0.6162], ["O", 0.9904, 0.2068, 0.3478], ["O", 0.6832, 0.491, 0.3398], ["O", 0.824, 0.3506, 0.705], ["O", 0.8867, 0.8599, 0.7425], ["O", 0.625, 0.9062, 0.3433], ["O", 0.6048, 0.3105, 0.4867], ["Ta", 0.8063, 0.5686, 0.2721], ["O", 0.2789, 0.0311, 0.3047], ["O", 0.4382, 0.99, 0.5396], ["O", 0.6196, 0.5254, 0.5271], ["O", 0.5085, 0.8723, 0.6103], ["O", 0.2866, 0.4378, 0.5552], ["O", 0.6298, 0.681, 0.3704], ["O", 0.2929, 0.1681, 0.3805], ["Y", 0.7048, 0.7024, 0.7183], ["Y", 0.9764, 0.8645, 0.4467], ["O", 0.2318, 0.9322, 0.7484], ["O", 0.8845, 0.2755, 0.4622], ["O", 0.2816, 0.7098, 0.6867], ["Ta", 0.5444, 0.1404, 0.4951], ["O", 0.3327, 0.2818, 0.4845], ["O", 0.7673, 0.3787, 0.3967], ["Y", 0.3809, 0.6221, 0.6944], ["Ta", 0.6456, 0.3918, 0.5592], ["O", 0.5001, 0.5119, 0.737], ["Ta", 0.6893, 0.2195, 0.7337], ["O", 0.7109, 0.8379, 0.5586], ["O", 0.918, 0.1573, 0.5444], ["Y", 0.6491, 0.2962, 0.325], ["O", 0.1153, 0.4538, 0.3288], ["O", 0.8618, 0.4509, 0.3065], ["Ta", 0.1705, 0.7161, 0.4147], ["O", 0.2438, 0.6044, 0.4055], ["O", 0.9057, 0.6737, 0.3259], ["O", 0.4537, 0.5767, 0.4876], ["O", 0.5178, 0.0874, 0.3463], ["O", 0.1872, 0.3679, 0.435], ["Y", 0.0193, 0.487, 0.2551], ["O", 0.7529, 0.1335, 0.7667], ["O", 0.8495, 0.8896, 0.8872], ["O", 0.4614, 0.3048, 0.2951], ["O", 0.6813, 0.384, 0.247], ["O", 0.6529, 0.5904, 0.258], ["O", 0.9237, 0.9304, 0.516], ["O", 0.4457, 0.3748, 0.5846], ["O", 0.6872, 0.1251, 0.5262], ["O", 0.8692, 0.0213, 0.8042], ["O", 0.3759, 0.0975, 0.4667], ["Ta", 0.2678, 0.3152, 0.6085], ["O", 0.4587, 0.4395, 0.4043], ["O", 0.0048, 0.7198, 0.7121], ["O", 0.8885, 0.7803, 0.249], ["O", 0.929, 0.168, 0.6945], ["O", 0.0078, 0.8491, 0.8164], ["O", 0.1233, 0.0801, 0.4518], ["O", 0.2066, 0.1357, 0.5695], ["O", 0.6307, 0.2949, 0.7777], ["O", 0.007, 0.5627, 0.3945], ["O", 0.1575, 0.1764, 0.2707], ["O", 0.4142, 0.2669, 0.7516], ["Y", 0.5019, 0.5094, 0.325], ["O", 0.7488, 0.0144, 0.4206], ["O", 0.7224, 0.5308, 0.7339], ["Ta", 0.6426, 0.0521, 0.3744], ["Ta", 0.3038, 0.829, 0.5182], ["Y", 0.8542, 0.5259, 0.6756], ["O", 0.9626, 0.0129, 0.6129], ["Ta", 0.8455, 0.551, 0.3806], ["Ta", 0.9409, 0.1695, 0.7648], ["O", 0.1932, 0.7617, 0.5722], ["Y", 0.3585, 0.0946, 0.705], ["O", 0.137, 0.6637, 0.4837], ["O", 0.5722, 0.0727, 0.4368], ["Ta", 0.1288, 0.0193, 0.6299], ["O", 0.4041, 0.6172, 0.312], ["Ta", 0.2955, 0.3095, 0.4207], ["O", 0.8091, 0.4107, 0.5418], ["Y", 0.2802, 0.3295, 0.7311], ["O", 0.2716, 0.4956, 0.7579], ["O", 0.8913, 0.8996, 0.3766], ["O", 0.1601, 0.9153, 0.5066], ["O", 0.2765, 0.3473, 0.3363], ["O", 0.8332, 0.244, 0.6075], ["Ta", 0.8848, 0.2961, 0.5306], ["Y", 0.7793, 0.9893, 0.5011], ["O", 0.0274, 0.849, 0.6115], ["Ta", 0.7276, 0.8546, 0.3865], ["Ta", 0.294, 0.1856, 0.3088], ["Ta", 0.1096, 0.2923, 0.3021], ["Ta", 0.0564, 0.8677, 0.7465], ["O", 0.7181, 0.8036, 0.4541], ["Ta", 0.8574, 0.863, 0.8167], ["O", 0.58, 0.4744, 0.8344], ["O", 0.5834, 0.7728, 0.692], ["Ta", 0.8718, 0.8277, 0.576], ["O", 0.9836, 0.3244, 0.7982], ["O", 0.7053, 0.7229, 0.8047], ["O", 0.0045, 0.5874, 0.6263], ["Y", 0.6206, 0.5922, 0.447], ["O", 0.8261, 0.6414, 0.4326], ["O", 0.0411, 0.3233, 0.245], ["O", 0.7653, 0.1963, 0.3445], ["O", 0.5548, 0.2178, 0.5735], ["H", 0.6651, 0.6583, 0.2365], ["H", 0.5999, 0.3711, 0.2372], ["H", 0.9684, 0.8004, 0.2343], ["H", 0.9107, 0.8174, 0.2822], ["H", 0.8511, 0.9614, 0.9021], ["H", 0.1957, 0.4874, 0.7719], ["H", 0.9185, 0.3418, 0.8078], ["H", 0.6147, 0.5656, 0.8369]]}, "structure_after_r2scan": {"lattice_angstrom": [[12.271, 0.0, 0.0], [-6.135, 10.627, 0.0], [0.0, 0.0, 26.799]], "sites_fractional": [["Mo", 0.2332, 0.7261, 0.0686], ["Te", 0.9, 0.3944, 0.0032], ["Te", 0.9014, 0.396, 0.135], ["Mo", 0.3995, 0.0614, 0.0689], ["Te", 0.0679, 0.7288, 0.0014], ["Te", 0.0705, 0.7304, 0.1359], ["Mo", 0.2322, 0.2257, 0.069], ["Te", 0.9016, 0.8962, 0.0045], ["Te", 0.901, 0.8955, 0.1353], ["Mo", 0.4001, 0.562, 0.0696], ["Te", 0.0665, 0.227, 0.0016], ["Te", 0.068, 0.2274, 0.1369], ["Mo", 0.5684, 0.8944, 0.0696], ["Te", 0.2339, 0.5597, 0.0017], ["Te", 0.2329, 0.5605, 0.1367], ["Mo", 0.5683, 0.3941, 0.0689], ["Te", 0.2342, 0.0614, 0.0012], ["Te", 0.2343, 0.0615, 0.1369], ["Mo", 0.7311, 0.7263, 0.0691], ["Te", 0.4003, 0.3946, 0.0025], ["Te", 0.4002, 0.3935, 0.136], ["Mo", 0.9002, 0.0647, 0.0698], ["Te", 0.5661, 0.7275, 0.0019], ["Te", 0.5668, 0.7276, 0.137], ["Mo", 0.7313, 0.2257, 0.0697], ["Te", 0.4011, 0.8941, 0.0023], ["Te", 0.3995, 0.8936, 0.136], ["Mo", 0.9013, 0.5649, 0.0691], ["Te", 0.567, 0.2273, 0.0017], ["Te", 0.5648, 0.226, 0.1362], ["Mo", 0.0711, 0.896, 0.0691], ["Te", 0.7337, 0.562, 0.0014], ["Te", 0.7335, 0.5619, 0.1356], ["Mo", 0.069, 0.3933, 0.0692], ["Te", 0.7332, 0.0613, 0.0022], ["Te", 0.7331, 0.0613, 0.1375], ["O", 0.5438, 0.1132, 0.6843], ["O", 0.6896, 0.4504, 0.6195], ["Y", 0.221, 0.5215, 0.487], ["Y", 0.5909, 0.0665, 0.6032], ["O", 0.4885, 0.6311, 0.601], ["O", 0.0981, 0.8254, 0.4035], ["O", 0.8553, 0.6744, 0.5462], ["Ta", 0.252, 0.6194, 0.3291], ["O", 0.7504, 0.7513, 0.6355], ["O", 0.0305, 0.4296, 0.5329], ["Y", 0.9859, 0.5944, 0.5501], ["O", 0.0757, 0.9953, 0.6956], ["O", 0.3496, 0.7118, 0.5174], ["Ta", 0.9032, 0.1353, 0.6208], ["O", 0.1875, 0.6332, 0.2683], ["Ta", 0.4566, 0.5183, 0.5493], ["Ta", 0.6087, 0.8111, 0.6199], ["Ta", 0.554, 0.4117, 0.7659], ["O", 0.9176, 0.5928, 0.2271], ["O", 0.3074, 0.8512, 0.4454], ["O", 0.2612, 0.7775, 0.3526], ["O", 0.2484, 0.9714, 0.6384], ["Y", 0.9265, 0.3333, 0.3861], ["Ta", 0.218, 0.0772, 0.4989], ["Y", 0.3122, 0.9855, 0.3823], ["O", 0.2962, 0.4227, 0.6577], ["O", 0.0884, 0.1859, 0.7653], ["O", 0.7275, 0.9928, 0.6259], ["Y", 0.1536, 0.7541, 0.6535], ["O", 0.2602, 0.1923, 0.6595], ["O", 0.0815, 0.2485, 0.616], ["O", 0.9758, 0.1963, 0.348], ["O", 0.6695, 0.4837, 0.3411], ["O", 0.8106, 0.3391, 0.7024], ["O", 0.8686, 0.8584, 0.7418], ["O", 0.6177, 0.9041, 0.3373], ["O", 0.5948, 0.3031, 0.485], ["Ta", 0.7994, 0.5723, 0.2726], ["O", 0.2628, 0.0213, 0.3054], ["O", 0.4309, 0.9816, 0.5383], ["O", 0.6059, 0.5149, 0.5246], ["O", 0.4924, 0.8602, 0.6085], ["O", 0.2729, 0.4252, 0.553], ["O", 0.6103, 0.6737, 0.3694], ["O", 0.2789, 0.1603, 0.3801], ["Y", 0.6909, 0.6948, 0.7165], ["Y", 0.9494, 0.852, 0.4388], ["O", 0.2122, 0.927, 0.7462], ["O", 0.8746, 0.2635, 0.4608], ["O", 0.268, 0.7027, 0.6888], ["Ta", 0.5329, 0.1322, 0.4928], ["O", 0.3157, 0.2677, 0.482], ["O", 0.7537, 0.3659, 0.3952], ["Y", 0.3639, 0.6112, 0.6948], ["Ta", 0.6341, 0.3828, 0.557], ["O", 0.4834, 0.5014, 0.7353], ["Ta", 0.6765, 0.2082, 0.7314], ["O", 0.6962, 0.8233, 0.5552], ["O", 0.9058, 0.1445, 0.5427], ["Y", 0.6367, 0.2912, 0.3224], ["O", 0.1035, 0.4443, 0.3297], ["O", 0.8502, 0.4484, 0.3068], ["Ta", 0.1567, 0.7092, 0.4155], ["O", 0.2291, 0.5966, 0.406], ["O", 0.893, 0.6683, 0.329], ["O", 0.4413, 0.5683, 0.4849], ["O", 0.5035, 0.0794, 0.3437], ["O", 0.1766, 0.3605, 0.4336], ["Y", 0.005, 0.4808, 0.2545], ["O", 0.7411, 0.1252, 0.7661], ["O", 0.814, 0.8512, 0.8879], ["O", 0.4486, 0.2957, 0.2946], ["O", 0.6741, 0.3903, 0.2469], ["O", 0.6448, 0.5941, 0.2598], ["O", 0.9118, 0.9115, 0.5138], ["O", 0.4327, 0.3641, 0.5824], ["O", 0.6773, 0.1176, 0.5239], ["O", 0.8562, 0.0132, 0.8086], ["O", 0.365, 0.0898, 0.4648], ["Ta", 0.2556, 0.3049, 0.6069], ["O", 0.4502, 0.433, 0.4028], ["O", 0.9846, 0.713, 0.7111], ["O", 0.8732, 0.7834, 0.2541], ["O", 0.9093, 0.1449, 0.6932], ["O", 0.9882, 0.8396, 0.8142], ["O", 0.104, 0.055, 0.4509], ["O", 0.1928, 0.1273, 0.5676], ["O", 0.6152, 0.2841, 0.7736], ["O", 0.9943, 0.5537, 0.3948], ["O", 0.1417, 0.1661, 0.271], ["O", 0.3987, 0.2572, 0.7495], ["Y", 0.4902, 0.5015, 0.323], ["O", 0.7265, 0.9982, 0.4186], ["O", 0.706, 0.5215, 0.732], ["Ta", 0.6293, 0.046, 0.3706], ["Ta", 0.2902, 0.8212, 0.5196], ["Y", 0.8386, 0.5148, 0.6748], ["O", 0.947, 0.9982, 0.6095], ["Ta", 0.8315, 0.5388, 0.3809], ["Ta", 0.9248, 0.1523, 0.7639], ["O", 0.183, 0.7469, 0.5743], ["Y", 0.3479, 0.086, 0.7028], ["O", 0.1224, 0.6562, 0.4843], ["O", 0.5615, 0.069, 0.4337], ["Ta", 0.115, 0.0088, 0.627], ["O", 0.3891, 0.6077, 0.3126], ["Ta", 0.2868, 0.3053, 0.4182], ["O", 0.7968, 0.3979, 0.5407], ["Y", 0.263, 0.3168, 0.7295], ["O", 0.2509, 0.48, 0.756], ["O", 0.8735, 0.8877, 0.3656], ["O", 0.1687, 0.9106, 0.5119], ["O", 0.2639, 0.338, 0.3355], ["O", 0.8225, 0.2321, 0.6059], ["Ta", 0.8718, 0.2836, 0.5292], ["Y", 0.77, 0.9777, 0.4989], ["O", 0.0156, 0.8379, 0.6087], ["Ta", 0.7133, 0.8478, 0.3803], ["Ta", 0.2803, 0.1767, 0.308], ["Ta", 0.0943, 0.282, 0.3019], ["Ta", 0.0368, 0.8624, 0.7445], ["O", 0.7253, 0.8016, 0.4486], ["Ta", 0.836, 0.8499, 0.8175], ["O", 0.5621, 0.4612, 0.8326], ["O", 0.5672, 0.7608, 0.6891], ["Ta", 0.8571, 0.812, 0.5744], ["O", 0.9768, 0.3152, 0.7925], ["O", 0.6863, 0.7105, 0.8015], ["O", 0.9916, 0.5768, 0.6277], ["Y", 0.6108, 0.5884, 0.4452], ["O", 0.8124, 0.6291, 0.4333], ["O", 0.0256, 0.3152, 0.2462], ["O", 0.7534, 0.1896, 0.3419], ["O", 0.5427, 0.2085, 0.571], ["H", 0.6684, 0.6736, 0.2438], ["H", 0.595, 0.3784, 0.2343], ["H", 0.9575, 0.8197, 0.2406], ["H", 0.8882, 0.8186, 0.2882], ["H", 0.8482, 0.9196, 0.9113], ["H", 0.1728, 0.4671, 0.7699], ["H", 0.9135, 0.3346, 0.8031], ["H", 0.5963, 0.552, 0.8363]]}, "definitions": "The barrier for holes is the channel's valence edge less the insulator's, and that for electrons is the insulator's conduction edge less the channel's. By our own rule, the glass's valence edge passes over one filled level for every 20 anions, which in oxides usually puts it 0.2 to 0.7 eV under the highest, and with nitrogen can put it further. Its conduction edge passes over up to as many empty levels that are spread over fewer than ten atoms.", "run_times": ["r²SCAN and HSE06 on the channel in our DFT code, 2 runs (3 to 12 atoms): 17 to 235 s each on 16 vCPUs (AMD EPYC, Intel Xeon).", "melt, quench and vibrations of the glass with PET-MAD, 6 runs (99 atoms): 1,060 to 2,200 s each on 4 vCPUs (AMD EPYC, Intel Xeon).", "r²SCAN relaxation of the glass in our DFT code, 6 runs (99 atoms): 220 to 513 s each on 16 vCPUs (AMD EPYC, Intel Xeon).", "levels of the glass in our DFT code, once with HSE06 and twice with dielectric-dependent PBE0, 6 runs (99 atoms): 176 to 459 s each on 16 vCPUs (AMD EPYC, Intel Xeon).", "melt and quench of the film with PET-MAD, 16 runs (142 atoms): 1,502 to 2,616 s each on 4 vCPUs (AMD EPYC, Intel Xeon).", "relaxation of the sheet on the film with PET-MAD and D3, 16 runs (178 atoms): 366 to 840 s each on 4 vCPUs (AMD EPYC, Intel Xeon).", "r²SCAN+rVV10 relaxation of the stack in our DFT code, 16 runs (178 atoms): 103 to 316 s each on 16 vCPUs (AMD EPYC, Intel Xeon)."]}